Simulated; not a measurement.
{"formula": "Pb2MnPaS5", "space_group": "Cmc2_1", "property": "magnetic ground state among collinear orders", "method": {"name": "r²SCAN", "program": "dft", "known_error": "On compounds of Ce, Yb and the actinides in our tests, it told rightly whether a magnet has a net moment or is an antiferromagnet in 29 of 41, and gave moments to 30 of 43 that have no magnetic order. Its competing phases and elements may have used any of our builds. Put on one zero, their energies agreed within 0.13 meV per atom in nine of ten, but about one magnetic run in fifty ended in another state."}, "notes": ["The moments are spins alone, and a site's is that within a sphere whose radius is about 0.4 of its atom's shortest bond.", "A label such as S3 counts that element's sites, in the structure's order.", "The values with spin–orbit coupling rest on a further run, with no atom moved and the spins started along c. All the others leave it out.", "Few compounds of Pa have been made, so a missing competing phase is likelier than usual.", "A partly filled 5f shell has several states in r²SCAN, and a calculation can end in one that is up to 0.1 eV per atom above the lowest, with another gap and another ranking of the magnetic orders.", "The moments on protactinium are the spins alone, without the orbital moment, which opposes the spin and is usually as large or larger. The real moments on protactinium, and their order, may be quite different, or they may vanish.", "r²SCAN puts the filled 5f levels of protactinium too high and the empty ones too low, so the real gap may be much wider than r²SCAN's.", "The ground state's band edges weren't searched for again with spin–orbit coupling, so its gap with that may be too wide. The ground state's two gaps alone don't show whether spin–orbit coupling has inverted the bands.", "With spin–orbit coupling a gap in r²SCAN is usually too narrow, unless the bands are inverted, so it needn't be nearer the real one than the gap without."], "caution": "Some of these results are doubtful; see the notes after them.", "values": {"magnetic_order": "ferrimagnetic", "kind_of_order_is_decided_in_this_method": false, "net_moment_μB_per_formula_unit": 1.0, "magnetisation_T": 0.052, "site_moments_μB": {"Mn": [4.09, -4.09], "Pa": 0.86, "S3": [0.01, -0.05]}, "with_spin_orbit": {"sizes_of_spin_moments_μB": {"Mn": 4.08, "Pa": 0.69}, "net_spin_moment_μB_per_formula_unit": 0.85}, "without_it_on_the_same_k_points": {"sizes_of_spin_moments_μB": {"Mn": 4.09, "Pa": 0.86}, "net_spin_moment_μB_per_formula_unit": 1.0}, "list_of_orders": [{"order": "the ground state's order (spins opposed in all of the Mn–Mn pairs at 4.07 Å, none at 6.68 Å and half at 8.85 Å)", "energy_meV_per_magnetic_atom": -92}, {"order": "spins opposed in all of the Mn–Mn pairs at 4.07 Å, half at 6.68 Å and half at 8.85 Å", "energy_meV_per_magnetic_atom": -92}, {"order": "spins opposed in all of the Mn–Mn pairs at 4.07 Å, all at 6.68 Å and half at 8.85 Å", "energy_meV_per_magnetic_atom": -91}, {"order": "spins opposed in none of the Mn–Mn pairs at 4.07 Å, all at 6.68 Å and all at 8.85 Å", "energy_meV_per_magnetic_atom": -76}, {"order": "parallel spins", "energy_meV_per_magnetic_atom": 0}]}, "structure": {"cell": {"a": 4.067, "b": 17.22, "c": 12.859}, "sites": [["Pb", "4a", 0, 0.0965, 0], ["Pb", "4a", 0, 0.1179, 0.3476], ["Mn", "4a", 0, 0.4478, 0.2163], ["Pa", "4a", 0, 0.2107, 0.629], ["S", "4a", 0, 0.0514, 0.6152], ["S", "4a", 0, 0.2788, -0.0122], ["S", "4a", 0, 0.3086, 0.268], ["S", "4a", 0, 0.368, 0.6526], ["S", "4a", 0, 0.4944, 0.8828]], "relaxed_in": "r²SCAN", "starting_structure": "a calculated one from the Alexandria database"}, "ground_state": {"method": "r²SCAN", "program": "dft", "energy_above_hull_meV_per_atom": 40}, "notes_on_the_results": {"notes": ["By their coarse meshes of k-points, the list's energies can be several meV off.", "The magnetic order is undecided, since the lowest states are too close to rank with confidence. One of them has opposed spins and no net moment, and the values are for another. Spins are opposed in half of the Mn–Pa pairs at 3.58 Å and in all of the Mn–Mn pairs at 4.07 Å.", "This is the lowest state found from 28 collinear starts. The list's distances and energies, per Mn or Pa atom, are from rougher runs with fewer k-points, on one structure close to the final one. With the two compared states relaxed and with the full k-points, this state lies 15.7 meV per Mn or Pa atom below the state whose large Mn spins are parallel. The gap depends on the order: in r²SCAN and on the same k-points, another state, with opposed spins and no net moment, has a gap that is 0.14 eV wider. The list leaves out further states, from −76 up. In the list, the state at 0 is a metal.", "In its magnetic order, a distortion shifts atoms by up to 0.01 Å, which is averaged out in the structure that is given. Before that averaging, half of Mn has 5 S (4 at 2.36 to 2.49 and 1 at 3.26 Å) and half has 5 S (4 at 2.36 to 2.49 and 1 at 3.29 Å)."]}}